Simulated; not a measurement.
{"formula": "TlCu2MnTe4", "space_group": "I-42m", "property": "relaxed structure and formation energy", "method": {"name": "r²SCAN+rVV10", "program": "dft"}, "notes": ["A learned potential took the relaxation's first steps, and DFT finished it. No distortion of lower symmetry was looked for, except any that an order of spins or orbitals brings, so the crystal may be unstable against one.", "The values with spin–orbit coupling rest on a further run, with no atom moved and the spins started along c. All the others leave it out.", "The hull is built from a list of measured and predicted phases of these elements, in the same method. Most of those were relaxed by a learned potential and then loosely by DFT, which in a few left the potential's cell as it was.", "In our tests the cohesive energies of 22 transition metals missed by 0.4 eV per atom on average, and a compound carries its elements' errors in proportion.", "Without spin–orbit coupling, which lowers free atoms of Tl, Pb, Bi and Po, the cohesive energy is too high.", "The states at the Fermi level are averaged over about 0.1 eV.", "Our list of phases has no other structure of this formula, so none was compared.", "r²SCAN+rVV10 can give a metal moments that are too large, or that the real one lacks, and can choose the wrong order."], "caution": "Some of these results are doubtful; see the notes after them.", "values": {"formation_energy_eV_per_atom": -0.206, "energy_above_hull_meV_per_atom": 62, "cohesive_energy_eV_per_atom": 3.22, "band_gap_eV": 0.0, "states_at_fermi_level_per_eV_per_atom": 0.31, "unenhanced_sommerfeld_coefficient_mJ_per_K2_per_mol_of_atoms": 0.74, "density_g_per_cm3": 6.44, "volume_Å3_per_atom": 28.89, "magnetic_order": "ferromagnetic", "kind_of_order_is_decided_in_this_method": true, "net_moment_μB_per_formula_unit": 4.0, "formation_energy_with_spin_orbit_eV_per_atom": -0.204, "band_gap_with_spin_orbit_eV": 0.0, "states_at_fermi_level_with_spin_orbit_per_eV_per_atom": 0.32, "dimensions_of_bonding": 3, "is_polar": false, "nearest_neighbours_Å": {"Cu–Te": 2.56, "Mn–Te": 2.67, "Tl–Te": 2.88}, "neighbours": {"Tl": "4 Te at 2.88 Å [TlTe₄ tetrahedron]", "Cu": "4 Te at 2.56 Å [CuTe₄ tetrahedron, angles 106 to 117°]", "Mn": "4 Te at 2.67 Å [MnTe₄ tetrahedron, angles 100 to 115°]", "Te": "2 Cu at 2.56 Å, 1 Mn at 2.67 Å and 1 Tl at 2.88 Å"}, "lowest_mixture_of_other_formulas": [{"formula": "TlCu2Te2", "space_group": "I4/mmm", "share_of_atoms": 0.469, "formation_energy_eV_per_atom": -0.184, "structure_is_from": "the Materials Project"}, {"formula": "CuMn2Te4", "space_group": "Fd-3m", "share_of_atoms": 0.438, "formation_energy_eV_per_atom": -0.376, "structure_is_by_analogy": true}, {"formula": "Tl2Te3", "space_group": "C2/c", "share_of_atoms": 0.078, "formation_energy_eV_per_atom": -0.224, "structure_is_from": "the Materials Project"}, {"formula": "Te", "share_of_atoms": 0.016}], "energy_above_that_mixture_meV_per_atom": 62}, "structure": {"cell": {"a": 6.14, "c": 12.263}, "sites": [["Tl", "2a", 0, 0, 0], ["Cu", "4d", 0, 0.5, 0.25], ["Mn", "2b", 0, 0, 0.5], ["Te", "8i", 0.2344, 0.2344, 0.3596]], "relaxed_in": "r²SCAN+rVV10", "before_relaxation": {"source": "a calculated one from the Alexandria database", "space_group": "I-42m", "cell": {"a": 6.235, "c": 12.247}, "sites": [["Tl", "2a", 0, 0, 0], ["Cu", "4d", 0, 0.5, 0.25], ["Mn", "2b", 0, 0, 0.5], ["Te", "8i", 0.2287, 0.2287, 0.3598]]}}, "notes_on_the_results": {"notes": ["Through its 4 Te, Tl shares corners with 8 Cu and 4 Mn. Through its 4 Te, Cu shares corners with 4 Tl, 4 Cu (Cu–Te–Cu 116°) and 4 Mn. Through its 4 Te, Mn shares corners with 4 Tl and 8 Cu.", "The formation energy is relative to hcp Tl, fcc Cu, antiferromagnetic δ-Mn (lower in r²SCAN+rVV10 than its usual form) and trigonal Te.", "The Mn ions lie on a symmetry axis and, by a rough count from the net moment, may have their d level partly filled. Uniform strains that split it led to no clearly lower state, but no run started from a Jahn–Teller distortion that alternates from ion to ion. So r²SCAN+rVV10 could have missed a gap that needs such a distortion, or an order of the orbitals or charges."], "on_the_method": {"known_error": "On compounds with a large volume per atom in our tests, it missed measured formation enthalpies by 0.06 eV per atom and volumes by 1.7% on average. Its competing phases and elements may have used any of our builds. Put on one zero, their energies agreed within 0.13 meV per atom in nine of ten, but about one magnetic run in fifty ended in another state."}}, "run_times": {"relaxation_and_ground_state": ["The learned potential PET-OMat, first guess at the structure, which DFT may not use (8 atoms): 7 s on 4 vCPUs (AMD EPYC).", "r²SCAN+rVV10 single point, 6 runs (8 atoms, spin-polarised): from 8 s (75 k-points, light settings) to 32 s (147 k-points, light settings) on 4 vCPUs, summing to 80 s.", "r²SCAN+rVV10 single point, 7 runs (spin-polarised): from 10 s (16 atoms, 64 k-points, light settings) to 39 s (16 atoms, 216 k-points) on 16 vCPUs, summing to 2.6 min.", "r²SCAN+rVV10 relaxation, 2 runs (spin-polarised): 27 s (8 atoms, 200 k-points, 5 steps) and 80 s (16 atoms, 90 k-points, 4 steps) on 16 vCPUs (Intel Xeon).", "r²SCAN+rVV10 relaxation (16 atoms, 90 k-points, spin-polarised, 5 steps): 15 min on 16 vCPUs (Intel Xeon).", "r²SCAN+rVV10 single point, 2 runs (16 atoms, 192 k-points, spin-polarised): 3.6 to 8.6 min each on 16 vCPUs (Intel Xeon).", "r²SCAN+rVV10 single point with band energies, 2 runs (8 atoms, 432 k-points, spin-polarised): 17 s (bands at 11 k-points) and 36 s (bands at 112 k-points) on 16 vCPUs (Intel Xeon).", "r²SCAN+rVV10 single point with density of states (8 atoms, 75 k-points, 600-point k-mesh for the density of states, spin-polarised): 19 s on 16 vCPUs (Intel Xeon).", "r²SCAN+rVV10+SOC single point with density of states (8 atoms, 75 k-points, 600-point k-mesh for the density of states): 29 s on 16 vCPUs (Intel Xeon).", "Together these used 9.0 vCPU-hours."]}}